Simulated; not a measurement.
{"formula": "MnAl2SeS3", "space_group": "P1", "property": "lattice thermal conductivity", "of": {"temperature_K": 300}, "method": {"name": "the phonons' Boltzmann equation with three-phonon, four-phonon and isotope scattering but none by spins, and wave-like tunnelling between branches, on forces from r²SCAN", "program": "The DFT code, phono3py 4.13 and FourPhonon 1.3, with our own scripts for the force constants", "known_error": "In our test of r²SCAN near 300 K on 44 crystals that are bonded in three dimensions, it lay typically 13% above single crystals' measured values and 50% above polycrystals', and one in ten was off by a factor of 2. None of those was a metal or a magnet, or held hydrogen."}, "notes": ["Se and S are ordered here on sites with like surroundings, over which a real sample may mix them at random. The conductivity is the ordered model's. Scattering by disorder is left out, so the disordered alloy's may be several times lower, above all where it mixes unlike masses.", "The conductivity is a mean over directions, for the perfect lattice as it is at 0 K, whether or not that survives to this temperature.", "The force constants were fitted to the forces in 142 randomly displaced supercells, with Born charges found by perturbation theory with PBEsol+U, on the crystal as relaxed in that, with a U of 3.9 eV on Mn.", "The forces are those of the antiferromagnetic state that was calculated, at 0 K. Heat that the spins carry is left out, and so is their scattering of phonons. That scattering would lower the lattice's part, above all where the spins are disordered. In our test at 300 K, MnF₂, MnO and MnTe, and NiO and Fe₂O₃ with a U, came out at 0.7 to 1.4 times their measured conductivities, but Cr₂O₃ at 3.4 times.", "The strongest bonds set the cubic forces' share, which says little of a loosely held atom.", "The carriers' medians are weighted by the heat that each mode carries, and that of the free path needn't be the product of the other two. These medians follow whichever modes still carry the heat, so more scattering can raise them.", "Branches are counted from the lowest at each wavevector.", "The phonons' mesh has 1,573 wavevectors, and a listed mode's share of the heat is that of all its equivalent wavevectors together. The modes nearest Γ also stand for the longer waves that the mesh misses, so their shares, and those of the lowest frequencies, depend on the mesh.", "Tunnelling between branches is in the conductivity, and is left out of the shares of the heat and of the medians.", "The grains' walls are taken to scatter every phonon. The values by axis within one grain include tunnelling.", "An element's sites are numbered in the order in which the structure lists them.", "The heat capacity and the diffusivity too are the vibrations' alone.", "Wavevectors q are in the reciprocal axes of the conventional cell.", "The remaining notes are on the crystal's structure and ground state.", "r²SCAN can choose the wrong magnetic order, or give one to a crystal that really has none."], "caution": "The crystal's structure or ground state is in some doubt; see the notes after the results.", "structure": {"cell": {"a": 5.494, "b": 5.559, "c": 6.439, "alpha": 114.6, "beta": 114.72, "gamma": 90.59}, "sites": [["Mn", "1a", 0, 0, 0], ["Al", "1a", 0.2317, 0.7437, 0.4864], ["Al", "1a", 0.4859, 0.5074, 0.9936], ["Se", "1a", 0.5993, 0.1332, 0.7198], ["S", "1a", 0.1279, 0.6185, 0.7367], ["S", "1a", 0.3711, 0.4015, 0.2495], ["S", "1a", 0.8603, 0.8577, 0.2496]], "relaxed_in": "r²SCAN", "starting_structure": "a calculated one from the Open Quantum Materials Database"}, "values": {"conductivity_W_per_m_K": 9.1, "conductivity_by_axis_W_per_m_K": {"a": 8.1, "b": 8.3, "c": 9.8}, "principal_conductivities_W_per_m_K": [7.8, 8.4, 11], "isotopically_pure_conductivity_W_per_m_K": 9.2, "conductivity_in_100_nm_grains_W_per_m_K": 4.3, "conductivity_by_axis_within_one_100_nm_grain_W_per_m_K": {"a": 3.8, "b": 3.9, "c": 4.7}, "frequency_below_which_heat_is_carried_in_100_nm_grains_cm-1": {"50%": 59, "90%": 139}, "percent_of_heat_by_the_lowest_three_branches_in_100_nm_grains": 81, "lattice_thermal_diffusivity_mm2_per_s": 5.7, "isochoric_heat_capacity_MJ_per_m3_K": 1.59, "heat_carriers": {"median_free_path_nm": 120, "median_speed_km_per_s": 2.9, "median_lifetime_ps": 37, "percent_of_heat_capacity_that_carries_half_the_heat": 0.86}, "frequency_below_which_heat_is_carried_cm-1": {"50%": 46, "90%": 90}, "percent_of_heat_by_frequency_cm-1": {"0 to 20": 13, "20 to 40": 30, "40 to 60": 29, "60 to 80": 15, "80 to 100": 5, "100 to 120": 2, "120 to 140": 1, "over 140": 5}, "percent_of_heat_by_branch": {"1": 35, "2": 32, "3": 24, "4": 2, "5": 1, "6": 1, "7 to 21": 5}, "modes_that_carry_the_most_heat": [{"branch": 3, "at": "q = (1/13, 0, 0)", "equivalent_wavevectors": 2, "frequency_cm-1": 26, "speed_km_per_s": 4.9, "lifetime_ps": 110, "percent_of_heat": 1.7}, {"branch": 1, "at": "q = (1/13, 0, 0)", "equivalent_wavevectors": 2, "frequency_cm-1": 13, "speed_km_per_s": 3.1, "lifetime_ps": 270, "percent_of_heat": 1.6}, {"branch": 3, "at": "q = (0, 1/11, 0)", "equivalent_wavevectors": 2, "frequency_cm-1": 30, "speed_km_per_s": 4.8, "lifetime_ps": 94, "percent_of_heat": 1.6}, {"branch": 1, "at": "q = (0, 1/11, 0)", "equivalent_wavevectors": 2, "frequency_cm-1": 15, "speed_km_per_s": 3.3, "lifetime_ps": 190, "percent_of_heat": 1.5}, {"branch": 3, "at": "q = (0, 0, 1/11)", "equivalent_wavevectors": 2, "frequency_cm-1": 27, "speed_km_per_s": 4.6, "lifetime_ps": 110, "percent_of_heat": 1.5}, {"branch": 2, "at": "q = (1/13, 0, 0)", "equivalent_wavevectors": 2, "frequency_cm-1": 17, "speed_km_per_s": 3.4, "lifetime_ps": 200, "percent_of_heat": 1.4}, {"branch": 3, "at": "q = (1/13, 0, −1/11)", "equivalent_wavevectors": 2, "frequency_cm-1": 31, "speed_km_per_s": 5.3, "lifetime_ps": 72, "percent_of_heat": 1.3}, {"branch": 3, "at": "q = (0, 1/11, −1/11)", "equivalent_wavevectors": 2, "frequency_cm-1": 32, "speed_km_per_s": 5.1, "lifetime_ps": 68, "percent_of_heat": 1.3}], "heat_capacity_weighted_anharmonic_linewidth_percent_of_frequency": 0.95, "cubic_forces_at_classical_thermal_displacements_percent_of_harmonic": 18, "four_phonon_percent_of_heat_carrying_phonons_scattering": 7, "tunnelling_percent_of_conductivity": 1}, "ground_state": {"method": "r²SCAN", "program": "dft", "energy_above_hull_meV_per_atom": 4, "magnetic_order": "antiferromagnetic"}, "notes_on_the_results": {"notes": ["The direction of the lowest principal value lies 35° from a.", "The conductivity would be 8% higher without four-phonon scattering, and unchanged in the relaxation-time approximation.", "Our own correction for the longest sound waves, which phono3py's mesh samples poorly, gives 13% of the conductivity.", "By the fitted force constants, the lowest optical mode at Γ is 96 cm⁻¹, with 38% of its kinetic energy on Se, 29% on Mn and 26% on S (13% on S1); and the lowest mode of the waves that double the cell, at q = (0, 1/2, 1/2), is 51 cm⁻¹, with 37% of its kinetic energy on Se, 24% on Mn, 23% on S (11% on S2) and 16% on Al. A mode can be low because its atoms are heavy, so these shares needn't show which atom is held most loosely.", "A separate calculation of its harmonic spectrum, by frozen waves, found no imaginary mode at its own wavevectors.", "The remaining notes are on the crystal's structure and ground state.", "Without a U, the gap in r²SCAN of a compound with moments on an open d shell can be several times too narrow."]}, "run_times": {"this_property": ["Drawing of randomly displaced supercells: 2 s on 4 vCPUs (AMD EPYC).", "r²SCAN single point, 146 runs (spin-polarised): from 12 s (42 atoms, 2×2×2 k-mesh) to 57 s (70 atoms, 6 k-points) on 16 vCPUs, summing to 58 min.", "PBEsol+U single point (14 atoms, 32 k-points, spin-polarised): 15 s on 4 vCPUs (AMD EPYC).", "PBEsol+U single point (14 atoms, 140 k-points, spin-polarised): 17 s on 16 vCPUs (AMD EPYC).", "PBEsol+U relaxation (14 atoms, 32 k-points, spin-polarised, 6 steps): 13 s on 16 vCPUs (AMD EPYC).", "PBEsol+U single point with band energies, 2 runs (14 atoms, 140 k-points, spin-polarised): 19 s (bands at 29 k-points) and 26 s (bands at 101 k-points) on 16 vCPUs (AMD EPYC).", "PBEsol+U DFPT permittivity and Born charges with their ground state (14 atoms, 60 k-points, further k-points of its own for the field's response, spin-polarised): 72 s on 16 vCPUs (AMD EPYC).", "phono3py and FourPhonon, phonon Boltzmann transport with three-phonon scattering and randomly sampled four-phonon processes, after a fit of force constants to given forces (7 atoms, 1,573 three-phonon q-points): 14 min on 16 vCPUs (AMD EPYC).", "Together these used 20 vCPU-hours."]}}